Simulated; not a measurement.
{"formula": "Na3TiV3O8", "space_group": "C2/m", "property": "relaxed structure and formation energy", "method": {"name": "r²SCAN+U (U = 1.4 eV on Ti and 1 eV on V)", "program": "dft", "known_error": "On oxides and halides with a U in our tests, it missed measured formation enthalpies by 0.03 eV per atom and volumes by 1% on average. Its competing phases and elements may have used any of our builds. Put on one zero, their energies agreed within 0.13 meV per atom in nine of ten, but about one magnetic run in fifty ended in another state."}, "notes": ["A learned potential took the relaxation's first steps, and DFT finished it. No distortion of lower symmetry was looked for, except any that an order of spins or orbitals brings, so the crystal may be unstable against one.", "The hull is built from a list of measured and predicted phases of these elements, in the same method. Most of those were relaxed by a learned potential and then loosely by DFT, which in a few left the potential's cell as it was.", "The energies of the metals with a U, and of O₂, F₂ and Cl₂, each have a shift that is fitted to measured formation enthalpies.", "A label such as Na1 counts that element's sites, in the structure's order.", "The formation energy is relative to bcc Na, Ti's fitted energy, V's fitted energy and O₂'s fitted energy.", "In our tests on oxides, the gap in r²SCAN with a U missed measured ones by 0.5 eV on average, and was about as often too wide as too narrow.", "r²SCAN+U can choose the wrong magnetic order, or give one to a crystal that really has none.", "With a U, an order of the d orbitals can distort a crystal far more than it really does."], "caution": "Some of these results are doubtful; see the notes after them.", "values": {"formation_energy_eV_per_atom": -2.537, "energy_above_hull_meV_per_atom": 6, "band_gap_eV": 0.97, "gap_is_direct": false, "least_direct_gap_eV": 1.34, "density_g_per_cm3": 3.94, "volume_Å3_per_atom": 11.18, "magnetic_order": "ferrimagnetic", "kind_of_order_is_decided_in_this_method": false, "net_moment_μB_per_formula_unit": 2.0, "dimensions_of_bonding": 3, "is_polar": false, "nearest_neighbours_Å": {"Ti–O": 1.96, "V–O": 2.01, "Na–O": 2.36}, "neighbours": {"Na1 and Na2": "6 O at 2.36 to 2.38 Å [NaO₆ octahedron, angles 75 to 105°]", "Ti": "6 O (4 at 1.96 and 2 at 1.99 Å) [TiO₆ octahedron, angles 85 to 95°]", "V1 and V2": "6 O at 2.01 to 2.10 Å [VO₆ octahedron, angles 82 to 98°]", "O1 and O3": "1 Ti at 1.96 to 1.99 Å, 2 V at 2.01 to 2.09 Å and 2 Na at 2.38 Å", "O2": "3 V (2 at 2.01 and 1 at 2.10 Å) and 3 Na (1 at 2.36 and 2 at 2.37 Å)"}, "shortest_distances_of_other_pairs_Å": {"Na–Na": 2.96, "Ti–V": 2.96, "V–V": 2.96, "Na–Ti": 3.21, "Na–V": 3.21}, "lowest_mixture_of_other_formulas": [{"formula": "NaVO2", "space_group": "R-3m", "share_of_atoms": 0.587, "formation_energy_eV_per_atom": -2.346, "structure_is_from": "the Materials Project"}, {"formula": "Na4Ti5O12", "space_group": "P-3", "share_of_atoms": 0.28, "formation_energy_eV_per_atom": -2.972, "structure_is_from": "the Materials Project"}, {"formula": "V2O3", "space_group": "C2/c", "share_of_atoms": 0.133, "formation_energy_eV_per_atom": -2.517, "structure_is_from": "the Materials Project"}], "energy_above_that_mixture_meV_per_atom": 6}, "structure": {"cell": {"a": 10.433, "b": 5.92, "c": 6.42, "beta": 122.22}, "sites": [["Na", "2a", 0, 0, 0], ["Na", "4e", 0.25, 0.25, 0], ["Ti", "2c", 0, 0, 0.5], ["V", "2d", 0, 0.5, 0.5], ["V", "4f", 0.25, 0.25, 0.5], ["O", "4i", 0.2252, 0, 0.6911], ["O", "4i", 0.2624, 0, 0.2993], ["O", "8j", 0.0137, 0.2443, 0.3066]], "relaxed_in": "r²SCAN+U (U = 1.4 eV on Ti and 1 eV on V)", "before_relaxation": {"source": "a guess, made by putting other elements into another crystal's structure, and relaxing or resizing it with learned potentials", "space_group": "R-3m", "cell": {"a": 5.925, "c": 16.328}, "sites": [["Na", "9d", 0.5, 0, 0.5], ["Ti", "3a", 0, 0, 0], ["V", "9e", 0.5, 0, 0], ["O", "6c", 0, 0, 0.2664], ["O", "18h", 0.1622, 0.8378, 0.0652]]}}, "notes_on_the_results": {"notes": ["The crystal's relaxation began in space group R-3m with 15 atoms in the primitive cell, and didn't keep that symmetry.", "Through its 6 O, each Na shares edges with 4 Na, 2 Ti and 4 V, and corners with 6 V. Through its 6 O, Ti shares edges with 6 Na and 6 V. Through its 6 O, each V shares edges with 4 Na, 2 Ti and 4 V, and corners with 6 Na.", "No other structure of this formula was found to lie lower.", "The magnetic order is undecided, since the lowest states are too close to rank with confidence.", "The gap depends on the order: in r²SCAN+U and on the same k-points, another state, with opposed spins and no net moment, has a gap that is 0.07 eV wider.", "Against the structure on which the magnetic orders were first compared, the lowest one's relaxation strains the crystal by up to 1.1% and shifts atoms by up to 0.05 Å.", "Occupations of the d shells' natural orbitals, out of 1 for each spin, with U = 1.4 eV on Ti and 1 eV on V: Ti, 0.32, 0.30, 0.17 × 2, 0.16 in both spins; V2, majority 0.98, 0.96, 0.27, 0.23, 0.15 and minority 0.23, 0.21, 0.10, 0.09, 0.08; V1, majority 0.98, 0.97, 0.29, 0.22, 0.13 and minority 0.24, 0.20, 0.11, 0.08 × 2.", "The electrons with a U may settle in several states, and this is the lowest that a search found in this cell. The orbitals with a U have less symmetry than the starting structure, and the atoms were free to follow.", "The band gap is indirect, from the zone-boundary point k = (1, 0, 0) to Γ. Both edges of the gap belong to the majority spin. The least direct gap within one spin lies at the zone-boundary point k = (1, 0, 0). Here k is in the reciprocal axes of the conventional cell."]}, "run_times": {"relaxation_and_ground_state": ["The learned potential PET-OMat, first guess at the structure, which DFT may not use (15 atoms): 9 s on 4 vCPUs (AMD EPYC).", "r²SCAN+U single point, 13 runs: from 6 s (15 atoms, 50 k-points, light settings) to 66 s (15 atoms, 60 k-points, spin-polarised) on 4 vCPUs (Intel Xeon), summing to 4.9 min.", "r²SCAN+U single point, 7 runs (spin-polarised): from 10 s (30 atoms, 25 k-points, light settings) to 58 s (15 atoms, 400 k-points) on 16 vCPUs (Intel Xeon), summing to 3.5 min.", "r²SCAN+U search for the lowest filling of the orbitals, 3 runs (15 atoms, 16 k-points, spin-polarised, light settings): 30 s to 6.2 min each on 4 vCPUs (Intel Xeon), summing to 7.7 min.", "r²SCAN+U relaxation, 5 runs (spin-polarised): from 14 s (15 atoms, 4×4×4 k-mesh, 5 steps) to 44 s (30 atoms, 32 k-points, 10 steps) on 16 vCPUs (Intel Xeon), summing to 2.2 min.", "r²SCAN+U single point with band energies, 2 runs (15 atoms, 400 k-points, spin-polarised): 21 s (bands at 10 k-points) and 52 s (bands at 226 k-points) on 16 vCPUs (Intel Xeon).", "Together these used 2.7 vCPU-hours."]}}